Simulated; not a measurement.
{"series": "Ions by the loss of Cl from NbFₙCl, in the gas", "what_changes": "the number of F ligands, n", "about": "These values are gathered from the members' own records, and the series may have further members that aren't given here. A pair of members is compared in the methods that have both. The methods disagree on it if two put it in opposite orders, each by more than any stated margin, and it's otherwise too close to tell if one is within that margin. Signs are counted likewise. A percentage is null where the mean size is within the margin. Agreement between methods doesn't show that they're right.", "quantities": [{"quantity": "the threshold at 0 K of dissociative attachment, with the electron on what is lost, in eV", "methods_and_checks": ["A threshold is the least energy that an electron has to bring for the parts at rest, with no barrier or resonance calculated, and a negative one means that the step gives out energy. Single points in PySCF, in a triple-zeta basis with diffuse functions (quadruple zeta for CCSD(T)), on ωB97X-D3(BJ) structures, with a shared spin–orbit shift and, unless the value is vertical, zero-point energy. A member may never have been made. Each ion has the lowest form that any start reached. Other isomers weren't searched for, and may lie lower. Thresholds of attachment aren't checked against measurements."], "members": [{"member": "e⁻ + NbCl → Nb + Cl⁻", "ωB97M-V": 0.95, "PBE0-D3(BJ)": 0.94, "r²SCAN-D4": 0.94, "B2GP-PLYP-D3(BJ)": 1.07, "CCSD(T)": 0.99}, {"member": "e⁻ + NbFCl → NbF + Cl⁻", "ωB97M-V": 1.51, "PBE0-D3(BJ)": 1.53, "r²SCAN-D4": 1.52, "B2GP-PLYP-D3(BJ)": 1.7, "CCSD(T)": 1.67}, {"member": "e⁻ + NbF2Cl → NbF2 + Cl⁻", "ωB97M-V": 0.84, "PBE0-D3(BJ)": 0.85, "r²SCAN-D4": 0.86, "B2GP-PLYP-D3(BJ)": 0.87, "CCSD(T)": 0.81}, {"member": "e⁻ + NbF4Cl → NbF4 + Cl⁻", "ωB97M-V": -0.06, "PBE0-D3(BJ)": 0.07, "r²SCAN-D4": 0.29, "B2GP-PLYP-D3(BJ)": 0.13, "CCSD(T)": 0.09}], "agreement": {"margin": 0.05, "all methods": {"on_each_member's_sign": {"agree": 3, "disagree": 1}, "on_each_pair's_order": {"agree": 6, "disagree": 0}}, "PBE0-D3(BJ) against ωB97M-V": {"on_each_member's_sign": {"agree": 3, "disagree": 1}, "on_each_pair's_order": {"agree": 6, "disagree": 0}, "mean_difference": 0.0375, "mean_absolute_difference_as_percent_of_the_mean_size": 5.1, "mean_absolute_difference_in_changes_between_members_as_percent_of_their_mean_size": 8.9}, "r²SCAN-D4 against ωB97M-V": {"on_each_member's_sign": {"agree": 3, "disagree": 1}, "on_each_pair's_order": {"agree": 6, "disagree": 0}, "mean_difference": 0.0925, "mean_absolute_difference_as_percent_of_the_mean_size": 11.6, "mean_absolute_difference_in_changes_between_members_as_percent_of_their_mean_size": 22.6}, "B2GP-PLYP-D3(BJ) against ωB97M-V": {"on_each_member's_sign": {"agree": 3, "disagree": 1}, "on_each_pair's_order": {"agree": 6, "disagree": 0}, "mean_difference": 0.133, "mean_absolute_difference_as_percent_of_the_mean_size": 15.8, "mean_absolute_difference_in_changes_between_members_as_percent_of_their_mean_size": 11.4}, "CCSD(T) against ωB97M-V": {"on_each_member's_sign": {"agree": 3, "disagree": 1}, "on_each_pair's_order": {"agree": 6, "disagree": 0}, "mean_difference": 0.08, "mean_absolute_difference_as_percent_of_the_mean_size": 11.3, "mean_absolute_difference_in_changes_between_members_as_percent_of_their_mean_size": 14.1}}}, {"quantity": "the threshold at 0 K of dissociative ionisation, in eV", "methods_and_checks": ["A threshold is the least energy that an electron has to bring for the parts at rest, with no barrier or resonance calculated, and a negative one means that the step gives out energy. Single points in PySCF, in a triple-zeta basis with diffuse functions (quadruple zeta for CCSD(T)), on ωB97X-D3(BJ) structures, with a shared spin–orbit shift and, unless the value is vertical, zero-point energy. A member may never have been made. Each ion has the lowest form that any start reached. Other isomers weren't searched for, and may lie lower. The check that follows covers only the members that are marked as within it. On 16 measured thresholds of dissociative ionisation (of halomethanes, three hydrides and three carbonyls), ωB97M-V is off by a mean of 0.25 eV (2.1%), which passes the limit of 3% that was set beforehand, as do its trends."], "members": [{"member": "e⁻ + NbCl → Nb⁺ + Cl + 2 e⁻", "note": "One determinant may give only part of the spin–orbit lowering of the free Nb⁺, so thresholds that produce it may be too high.", "ωB97M-V": 11.12, "PBE0-D3(BJ)": 11.33, "r²SCAN-D4": 11.58, "B2GP-PLYP-D3(BJ)": 11.24, "CCSD(T)": 11.28}, {"member": "e⁻ + NbFCl → NbF⁺ + Cl + 2 e⁻", "note": "In B2GP-PLYP-D3(BJ), NbF⁺ slid away from the electronic state that it started in.", "ωB97M-V": 12.3, "PBE0-D3(BJ)": 12.43, "r²SCAN-D4": 12.5, "B2GP-PLYP-D3(BJ)": 12.49, "CCSD(T)": 12.58}, {"member": "e⁻ + NbF2Cl → NbF2⁺ + Cl + 2 e⁻", "ωB97M-V": 12.35, "PBE0-D3(BJ)": 12.48, "r²SCAN-D4": 12.72, "B2GP-PLYP-D3(BJ)": 12.46, "CCSD(T)": 12.5}, {"member": "e⁻ + NbF4Cl → NbF4⁺ + Cl + 2 e⁻", "ωB97M-V": 11.78, "PBE0-D3(BJ)": 11.78, "r²SCAN-D4": 11.86, "B2GP-PLYP-D3(BJ)": 11.8, "CCSD(T)": 11.81}], "agreement": {"margin": 0.05, "all methods": {"on_each_member's_sign": {"agree": 4, "disagree": 0}, "on_each_pair's_order": {"agree": 5, "disagree": 1}}, "PBE0-D3(BJ) against ωB97M-V": {"on_each_member's_sign": {"agree": 4, "disagree": 0}, "on_each_pair's_order": {"agree": 5, "disagree": 0, "too_close_to_tell": 1}, "mean_difference": 0.118, "mean_absolute_difference_as_percent_of_the_mean_size": 1.0, "mean_absolute_difference_in_changes_between_members_as_percent_of_their_mean_size": 15.0}, "r²SCAN-D4 against ωB97M-V": {"on_each_member's_sign": {"agree": 4, "disagree": 0}, "on_each_pair's_order": {"agree": 5, "disagree": 0, "too_close_to_tell": 1}, "mean_difference": 0.278, "mean_absolute_difference_as_percent_of_the_mean_size": 2.3, "mean_absolute_difference_in_changes_between_members_as_percent_of_their_mean_size": 31.1}, "B2GP-PLYP-D3(BJ) against ωB97M-V": {"on_each_member's_sign": {"agree": 4, "disagree": 0}, "on_each_pair's_order": {"agree": 5, "disagree": 0, "too_close_to_tell": 1}, "mean_difference": 0.11, "mean_absolute_difference_as_percent_of_the_mean_size": 0.9, "mean_absolute_difference_in_changes_between_members_as_percent_of_their_mean_size": 12.4}, "CCSD(T) against ωB97M-V": {"on_each_member's_sign": {"agree": 4, "disagree": 0}, "on_each_pair's_order": {"agree": 5, "disagree": 0, "too_close_to_tell": 1}, "mean_difference": 0.155, "mean_absolute_difference_as_percent_of_the_mean_size": 1.3, "mean_absolute_difference_in_changes_between_members_as_percent_of_their_mean_size": 18.1}}}, {"quantity": "the threshold at 0 K of dissociative attachment, with the electron on what remains, in eV", "methods_and_checks": ["A threshold is the least energy that an electron has to bring for the parts at rest, with no barrier or resonance calculated, and a negative one means that the step gives out energy. Single points in PySCF, in a triple-zeta basis with diffuse functions (quadruple zeta for CCSD(T)), on ωB97X-D3(BJ) structures, with a shared spin–orbit shift and, unless the value is vertical, zero-point energy. A member may never have been made. Each ion has the lowest form that any start reached. Other isomers weren't searched for, and may lie lower. Thresholds of attachment aren't checked against measurements."], "members": [{"member": "e⁻ + NbCl → Nb⁻ + Cl", "note": "One determinant may give only part of the spin–orbit lowering of the free Nb⁻, so thresholds that produce it may be too high.", "ωB97M-V": 3.83, "PBE0-D3(BJ)": 3.97, "r²SCAN-D4": 4.04, "B2GP-PLYP-D3(BJ)": 3.9, "CCSD(T)": 3.66}, {"member": "e⁻ + NbFCl → NbF⁻ + Cl", "note": "The methods disagree on the spin of NbF⁻: the sextet is lower in r²SCAN-D4, by up to 0.13 eV. The relaxed NbF⁻ is taken as the quartet in every method.", "ωB97M-V": 4.17, "PBE0-D3(BJ)": 4.32, "r²SCAN-D4": 4.4, "B2GP-PLYP-D3(BJ)": 4.34, "CCSD(T)": 4.14}, {"member": "e⁻ + NbF2Cl → NbF2⁻ + Cl", "ωB97M-V": 3.32, "PBE0-D3(BJ)": 3.55, "r²SCAN-D4": 3.73, "B2GP-PLYP-D3(BJ)": 3.37, "CCSD(T)": 3.23}, {"member": "e⁻ + NbF4Cl → NbF4⁻ + Cl", "ωB97M-V": 1.87, "PBE0-D3(BJ)": 2.22, "r²SCAN-D4": 2.54, "B2GP-PLYP-D3(BJ)": 2.05, "CCSD(T)": 1.88}], "agreement": {"margin": 0.05, "all methods": {"on_each_member's_sign": {"agree": 4, "disagree": 0}, "on_each_pair's_order": {"agree": 6, "disagree": 0}}, "PBE0-D3(BJ) against ωB97M-V": {"on_each_member's_sign": {"agree": 4, "disagree": 0}, "on_each_pair's_order": {"agree": 6, "disagree": 0}, "mean_difference": 0.218, "mean_absolute_difference_as_percent_of_the_mean_size": 6.6, "mean_absolute_difference_in_changes_between_members_as_percent_of_their_mean_size": 9.6}, "r²SCAN-D4 against ωB97M-V": {"on_each_member's_sign": {"agree": 4, "disagree": 0}, "on_each_pair's_order": {"agree": 6, "disagree": 0}, "mean_difference": 0.38, "mean_absolute_difference_as_percent_of_the_mean_size": 11.5, "mean_absolute_difference_in_changes_between_members_as_percent_of_their_mean_size": 21.1}, "B2GP-PLYP-D3(BJ) against ωB97M-V": {"on_each_member's_sign": {"agree": 4, "disagree": 0}, "on_each_pair's_order": {"agree": 6, "disagree": 0}, "mean_difference": 0.117, "mean_absolute_difference_as_percent_of_the_mean_size": 3.6, "mean_absolute_difference_in_changes_between_members_as_percent_of_their_mean_size": 6.6}, "CCSD(T) against ωB97M-V": {"on_each_member's_sign": {"agree": 4, "disagree": 0}, "on_each_pair's_order": {"agree": 6, "disagree": 0}, "mean_difference": -0.07, "mean_absolute_difference_as_percent_of_the_mean_size": 2.3, "mean_absolute_difference_in_changes_between_members_as_percent_of_their_mean_size": 8.1}}}]}